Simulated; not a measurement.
{"formula": "Nb2IrPd2", "space_group": "Immm", "property": "Mössbauer parameters", "of": {"nucleus": "193Ir"}, "method": {"name": "r²SCAN", "program": "dft", "known_error": "These runs use's own PAW data, which differ from the ground state's."}, "notes": ["Spin–orbit coupling is left out, which can move the gradients at and beside Ir. In our tests it moved some heavy elements' by next to nothing, and Bi's in Bi₂Se₃ by over half.", "Where the asymmetry is near 1, the signs and Vzz's axis say little."], "structure": {"cell": {"a": 2.82, "b": 3.87, "c": 14.401}, "sites": [["Nb", "4i", 0, 0, 0.3969], ["Ir", "2a", 0, 0, 0], ["Pd", "4i", 0, 0, 0.2001]], "relaxed_in": "r²SCAN", "starting_structure": "a calculated one from the Alexandria database"}, "values": {"sites": {"Ir": {"isomer_shift_mm_per_s": 1.15, "quadrupole_splitting_mm_per_s": 1.62, "Vzz_1e21_V_per_m2": 9.22, "asymmetry": 0.94, "Vzz_axis": "along c (towards a neighbouring Pd)"}}}, "ground_state": {"method": "r²SCAN", "program": "dft", "energy_above_hull_meV_per_atom": 39, "magnetic_order": "none"}, "notes_on_the_results": {"notes": ["The parameters are for atoms at rest. Velocities are for the γ ray of 73 keV. The splitting has the sign of eQVzz, for the ground level's tabulated quadrupole moment Q of +751 mb (Stone, IAEA, INDC(NDS)-0833, 2021).", "By Löwdin's projections in the DFT code, Ir's d orbitals hold 7.90 electrons, and dxy + dx²−y² − (dxz + dyz)/2 − dz² is 0.00, with z along the axis of Vzz. These counts move charge from anions to cations, so they compare only between sites with like neighbours, and to about 0.03 electron. A positive imbalance makes Vzz more positive, but uneven p orbitals, which aren't counted, often outweigh it.", "The isomer shift is against Ir metal, from the density at the nucleus by a straight line that is fitted to the measured shifts of 7 sites. So few sites make the known error itself unsure, and five of them are complex ions, which we calculated in salts of our own choice."]}, "run_times": {"this_property": ["r²SCAN single point with electric field gradients (5 atoms, 5,145 k-points): 2.4 min on 4 vCPUs (Intel Xeon).", "r²SCAN single point with electric field gradients on a coarser k-mesh as a check (5 atoms, 2,688 k-points): 21 s on 4 vCPUs (Intel Xeon).", "r²SCAN single point (5 atoms, 1,280 k-points): 21 s on 4 vCPUs (AMD EPYC).", "Together these used 12 vCPU-minutes."]}}